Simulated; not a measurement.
{"fragment": "NH2", "formula": "H2N", "covered_by": "(EtCp)*, 2 in the cell, or 1.2 a nm²", "abbreviations": {"EtCp": "ethylcyclopentadienyl, C7H9"}, "face": "Ir(111)", "about": "Part of a network of reactions for the thermal atomic layer deposition of Ir on itself. The slab was cut from the crystal at rev-vdW-DF2's lattice (a = 3.859 Å), and is 11.1 Å thick, with its lowest 67% of atoms held. In rev-vdW-DF2's tests of this slab with Cl, CO and an adatom, a finer k-mesh than the energies' moved an energy of adsorption by up to 0.02 eV (1.0%), a wider cell (where the site was the same) by 0.05 eV (2.3%), and more held layers by 0.06 eV (2.9%), where the percentages are of those energies' mean size.", "method": "Plane-wave PAW DFT in our DFT code. rev-vdW-DF2 made the structures and vibrations, from starts that learned potentials proposed, and r²SCAN+rVV10, optB88-vdW and RPBE are single points on those structures. optB88-vdW is close kin to rev-vdW-DF2, so their agreement shows little. RPBE has no dispersion, so it binds large fragments too weakly, to the slab and to each other. A star marks what is adsorbed. Energies are electronic, with no zero-point energy unless they say so. PET-MAD ran with D3 dispersion. The slab is Ir150, with its lowest 100 atoms held, in a cell of 1.61 nm² by 27.5 Å, with a dipole correction. Its k-mesh is 2×2 shifted for structures and 3×3 shifted for energies, which are extrapolated from a Gaussian smearing of 0.2 eV. Each energy had a search for lower electronic states. rev-vdW-DF2's also tested for a magnet, and the other methods have spin only where it found one. In a bond or a structure the slab's atoms are marked (s) and the layer's (l), and z is from the slab's highest atom under the layer alone. Atoms count as bonded within 1.22 times the sum of their covalent radii plus 0.1 Å, and hollows of different stacking aren't told apart. Wavenumbers are with the slab held still, so by the reduced mass the stretch of a bond to one of its atoms is too low, by up to about half where that atom is much the lighter. The layer is held still too, so the stretch of a heavy atom's bond to one of its light atoms can be several times too low. The layer's copies are spectators, and whatever the equation names is added to them. Every structure has that same count, which stay whole on the slab but are arranged anew, and its energy is taken against the layer alone, as its own search arranged it, which needn't be the lowest way. What is added can squeeze the spectators into the rest of a small cell, which can cost more than on a wide face at this coverage. Only a metal atom that is added, bare or in a complex, may bond to spectators, and not if one of its ligands is their like. Any other bond to one counts as another species, and so as another step. Whether such a layer would form, or last at a process's temperature, isn't tested here.", "the_layer_alone_in_rev-vdW-DF2": {"copies_by_their_bonds": {"C to 1 Ir (×5)": 2}}, "known_errors": ["Against 9 binding energies of H, O and small molecules on Ru, Rh and Ir, derived from measurements, the mean absolute error was 0.33 eV (29% of the mean size) in rev-vdW-DF2, 0.49 (43%) in r²SCAN+rVV10, 0.33 (29%) in optB88-vdW and 0.29 (25%) in RPBE. In rev-vdW-DF2, all of them were too strong. RPBE's error is mostly that of NH₃ and two alkanes, which it binds too weakly or not at all. In rev-vdW-DF2, 7 differences between them of over 0.2 eV (0.61 on average) were 25% off, and 100% had the right sign. So rev-vdW-DF2 missed our pass mark (0.2 eV and 25%, with differences under 50% off and 85% right in sign). Trends between faces are barely tested. No measured case had a halogen, a precursor or a large ligand, or was on Mo or a compound.", "That check is of clean faces. Among spectators only two values were checked, water's binding among O on Ru and CO's barrier to burning among O on Rh (with 0.44 of a layer, against the measured 0.5), and the mean absolute error was 0.18 eV (20% of the mean size) in rev-vdW-DF2, 0.33 (37%) in r²SCAN+rVV10, 0.18 (21%) in optB88-vdW and 0.27 (30%) in RPBE. These are too few for a pass.", "A lower arrangement may exist. A fragment that is no step's reactant has seldom had such a start.", "Of 161 random states and tops on covered faces, a search twice as long from another seed found one lower by over 0.1 eV for 29 (18%), by 1.12 eV at most, and only a higher one for 25. It found one for 1 of the 2 that had none.", "In 14 random cases with no spin in the narrower cells, VASP's r²SCAN+rVV10 gave the saddles' heights over their two ends within 0.008 eV of this program's on average (1.0% of their mean size), and 0.04 eV at worst."], "search": "The learned potential PET-MAD relaxed 56 starts, and then 32 changes to the lowest. Some were set aside, as a spectator broke up (3 starts). Another learned potential relaxed the lowest again. DFT relaxed 4 of the proposed structures.", "reaction": "NH3(g) → NH2* + 0.5 H2(g)", "its_energy_eV": {"covered": {"rev-vdW-DF2": -0.29, "r²SCAN+rVV10": -0.37, "optB88-vdW": -0.27, "RPBE": 0.27, "range": "0.64 eV, 213% of their mean size (0.10 eV without RPBE)", "signs": "differ, but only by RPBE's"}, "clean": {"rev-vdW-DF2": -0.5, "r²SCAN+rVV10": -0.61, "optB88-vdW": -0.47, "RPBE": 0.08}}, "rise_from_the_clean_face_eV": {"rev-vdW-DF2": 0.21, "r²SCAN+rVV10": 0.23, "optB88-vdW": 0.2, "RPBE": 0.19, "range": "0.04 eV, 19% of their mean size (0.03 eV without RPBE)", "signs": "agree"}, "in_rev-vdW-DF2": {"bonded": "N to 2 Ir", "bonded_on_the_clean_face": "N to 2 Ir", "bonds_to_the_slab_Å": {"N1–Ir(s)": [2.1, 2.1]}, "own_bonds_Å": {"N1–H2": 1.02, "N1–H3": 1.02}, "bader_charge_e": -0.23, "bader_charges_e": {"N1": -0.97, "H2": 0.37, "H3": 0.37}, "work_function_eV": {"the_layer_alone": 4.25, "with_it": 4.01}, "wavenumbers_cm-1": "222 327 495 712 755 780 1477 3322 3425", "to_the_nearest_spectators_Å": ["H2–H(l) 3.86", "H3–H(l) 4.19"], "structure_Å": "N1 0.00 0.00 1.47; H2 0.00 0.84 2.06; H3 0.00 -0.85 2.04; Ir(s) -1.35 0.04 -0.14; Ir(s) 1.35 0.04 -0.14; H(l) 0.78 4.23 3.72; H(l) -1.24 -4.85 2.21"}, "notes": ["Some of the clean face's values are from a cell of another width."], "run_times": ["a search for a fragment's layers with the learned potential PET-MAD (262 atoms): 4,219 s on 16 vCPUs (AMD EPYC).", "anneals by molecular dynamics, and relaxations with a learned potential, and not DFT (182 atoms): 118 s on one shared H100.", "relaxations with a learned potential, and not DFT, 2 runs (182 to 185 atoms): 2 s each on one shared H100.", "rev-vdW-DF2 relaxation of a slab in our DFT code, 9 runs (182 to 185 atoms): 279 to 679 s each on 16 vCPUs (AMD EPYC, Intel Xeon).", "a run of our DFT code that needed more memory, 3 runs (182 to 185 atoms): 247 to 380 s each on 16 vCPUs (AMD EPYC, Intel Xeon).", "rev-vdW-DF2 single point on a slab in our DFT code, with a search for lower electronic states, 3 runs (182 to 185 atoms): 706 to 1,460 s each on 32 vCPUs (AMD EPYC, Intel Xeon).", "a search for a fragment's poses with the learned potential PET-MAD (153 atoms): 178 s on 16 vCPUs (AMD EPYC).", "a search for a fragment's poses among spectators with the learned potential PET-MAD (185 atoms): 692 s on 16 vCPUs (Intel Xeon).", "r²SCAN+rVV10 single point on a slab in our DFT code, with a search for lower electronic states, 2 runs (182 to 185 atoms): 762 to 2,169 s each on 16 vCPUs (AMD EPYC, Intel Xeon).", "optB88-vdW single point on a slab in our DFT code, with a search for lower electronic states, 2 runs (182 to 185 atoms): 221 to 249 s each on 16 vCPUs (AMD EPYC).", "RPBE single point on a slab in our DFT code, with a search for lower electronic states, 2 runs (182 to 185 atoms): 164 to 694 s each on 16 vCPUs (AMD EPYC, Intel Xeon).", "rev-vdW-DF2 single point on a slab in our DFT code, with a search for lower electronic states (182 atoms): 252 s on 16 vCPUs (Intel Xeon).", "rev-vdW-DF2 force constants of an adsorbate by finite differences in our DFT code (185 atoms): 1,635 s on 16 vCPUs (Intel Xeon)."]}